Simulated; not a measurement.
{"formula": "Rb2CoNp3O12", "space_group": "R-3m", "property": "effective masses", "method": {"name": "r²SCAN without spin–orbit coupling or phonons, as the bare bands' conductivity masses, averaged over each edge's carriers at 300 K", "program": "The DFT code and BoltzTraP2 26.3.1"}, "notes": ["A carrier's mass is the harmonic mean over directions.", "The distance to the next band is the least at one k-point, among the states within 0.1 eV of the edge.", "The masses are averaged over magnetic domains.", "A density-of-states mass is that of one band with both spins which would hold as many carriers.", "The moments are held in their order, which a real crystal may have lost at 300 K. Another order, even of nearly the same energy, can halve or double a heavy mass.", "Values are capped at 50 mₑ. A heavier mass is only rough, and the interpolation's noise can make it far too light.", "In reality an actinide's 5f bands are much changed by spin–orbit coupling and by correlation, which are left out, so the figures for any edge that is made of them are only a rough guide.", "Coordinates of k are in the reciprocal axes of the conventional cell.", "The remaining notes are on the crystal's structure and ground state.", "A partly filled 5f shell has several states in r²SCAN, and a calculation can end in one that is up to 0.1 eV per atom above the lowest, with another gap and another ranking of the magnetic orders.", "The ground state's moments on neptunium are the spins alone, without the orbital moments that spin–orbit coupling brings. The real moments on neptunium, and their order, may be quite different, or they may vanish.", "r²SCAN puts the filled 5f levels of neptunium too high and the empty ones too low, so the real gap may be much wider than r²SCAN's, as it was by 1.5 to 2 eV in our tests of three dioxides.", "The ground state's two gaps alone don't show whether spin–orbit coupling has inverted the bands.", "With spin–orbit coupling a gap in r²SCAN is usually too narrow, unless the bands are inverted, so it needn't be nearer the real one than the gap without.", "r²SCAN can choose the wrong magnetic order, or give one to a crystal that really has none."], "caution": "Some of these results are doubtful; see the notes after them.", "structure": {"cell": {"a": 7.762, "c": 16.996}, "sites": [["Rb", "6c", 0, 0, 0.3695], ["Co", "3a", 0, 0, 0], ["Np", "9d", 0.5, 0, 0.5], ["O", "18h", 0.1161, 0.8839, 0.9388], ["O", "18h", 0.1289, 0.8711, 0.2]], "relaxed_in": "r²SCAN", "starting_structure": "a calculated one from the Alexandria database"}, "values": {"electron_mass_mₑ": "over 50", "electron_masses_by_direction_mₑ": {"in the ab plane": "over 50", "along c": "over 50"}, "electron_density_of_states_mass_mₑ": 28, "effective_density_of_conduction_states_at_300_K_per_cm3": 3.6e+21, "conduction_bottom_at": "Γ", "distance_to_the_next_conduction_band_of_its_spin_eV": 0.48, "distance_to_the_conduction_bottom_of_the_other_spin_eV": 0.03, "hole_mass_mₑ": 40, "hole_masses_by_direction_mₑ": {"in the ab plane": 29, "along c": "over 50"}, "hole_density_of_states_mass_mₑ": 20, "effective_density_of_valence_states_at_300_K_per_cm3": 2.3e+21, "valence_top_at": "zone-boundary point k = (0, 0.5, 1)", "distance_to_the_next_valence_band_of_its_spin_eV": 0.0, "distance_to_the_valence_top_of_the_other_spin_eV": 0.01}, "ground_state": {"method": "r²SCAN", "program": "dft", "energy_above_hull_meV_per_atom": 62, "magnetic_order": "ferromagnetic"}, "notes_on_the_results": {"notes": ["Electrons, whose edge lies at Γ: 5500 mₑ in the ab plane and 3700 along c, with a harmonic mean of 4700. Their density-of-states mass, that of one band with both spins which would hold as many carriers as all their valleys do, is 27.6 mₑ. At the edge's own wavevector, the next band of its spin lies 0.66 eV higher. Among the states within 0.1 eV of the edge, that vertical distance falls to about 0.48 eV. The other spin's edge lies about 0.03 eV higher.", "Holes, whose edge lies at the zone-boundary point k = (0, 0.5, 1): 29.0 mₑ in the ab plane and 170 along c, with a harmonic mean of 40.0. Their density-of-states mass, that of one band with both spins which would hold as many carriers as all their valleys do, is 20.3 mₑ. At the edge's own wavevector, the next band of its spin lies 0.07 eV lower. Among the states within 0.1 eV of the edge, that vertical distance falls to zero. The other spin's edge lies about 0.01 eV lower.", "HSE06 puts the valence top at Γ, so the holes' masses may differ from these.", "The gap of these bands, 0.65 eV, is well under HSE06's, 2.74, so their edges may be other states than the real ones, or have other shapes.", "The remaining notes are on the crystal's structure and ground state.", "In its magnetic order, a distortion strains the crystal by up to 0.6% and shifts atoms by up to 0.07 Å, which is averaged out in the structure that is given."], "on_the_method": {"known_error": "We have no test on magnets or on bands as narrow as its electrons' and holes', whose masses depend strongly on the functional, and whose real carriers often hop as small polarons."}}, "run_times": {"this_property": ["r²SCAN single point with band energies, 6 runs (18 atoms, 5×5×5 k-mesh, spin-polarised): from 90 s (bands at 2 k-points) to 2.5 min (bands at 320 k-points) on 16 vCPUs (Intel Xeon), summing to 12 min.", "BoltzTraP2, band interpolation and Boltzmann transport (18 atoms, 11 bands, 319 irreducible k-points): 9 s on 4 vCPUs (AMD EPYC).", "Together these used 3.2 vCPU-hours."]}}